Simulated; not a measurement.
{"formula": "Zn4MnS5", "space_group": "Cm", "property": "Bader charges", "method": {"name": "r²SCAN, with Bader's analysis of the density", "program": "our DFT code", "known_error": "In our tests on over 100 crystals, our DFT code's and VASP's mean charges of an element differed by 0.01 e in the median, and by about 0.3 e at most, in perchlorates, where our DFT code's match a calculation with all the electrons."}, "notes": ["Sites are numbered by element in the order of the structure's list, and are given only where an element's atoms differ by 0.05 e or more.", "A Bader charge is not an oxidation state: in a salt it's usually smaller, and in an alloy it also counts how the atoms share the space.", "Our own script averages the atoms' charges, and gives any maximum of the density on a bond between two like atoms of a non-metal or metalloid to those atoms.", "The remaining notes are on the crystal's structure and ground state.", "r²SCAN can choose the wrong magnetic order, or give one to a crystal that really has none."], "caution": "The crystal's structure or ground state is in some doubt; see the notes after the results.", "values": {"mean_charges_e": {"Zn": 0.97, "Mn": 1.22, "S": -1.02}, "charges_of_unlike_sites_e": {"S1": -0.97, "S2": -0.97, "S3": -1.09, "S4": -1.04, "S5": -1.04, "S6": -0.97, "S7": -0.97, "S8": -1.04, "S9": -1.16, "S10": -0.97}, "mean_basin_volumes_Å3": {"Zn": 13.2, "Mn": 13.7, "S": 26.7}}, "structure": {"cell": {"a": 33.246, "b": 3.819, "c": 6.291, "beta": 89.92}, "sites": [["Zn", "2a", 0, 0, 0], ["Zn", "2a", 0.0651, 0, 0.5], ["Zn", "2a", 0.1962, 0, -0.0018], ["Zn", "2a", 0.2638, 0, 0.4979], ["Zn", "2a", 0.466, 0, 0.4991], ["Zn", "2a", 0.5981, 0, -0.0008], ["Zn", "2a", 0.6644, 0, 0.4994], ["Zn", "2a", 0.865, 0, 0.4975], ["Mn", "2a", 0.3995, 0, 0.9984], ["Mn", "2a", 0.7969, 0, 0.9974], ["S", "2a", 0.0658, 0, 0.1271], ["S", "2a", 0.1975, 0, 0.6257], ["S", "2a", 0.2619, 0, 0.127], ["S", "2a", 0.3989, 0, 0.6158], ["S", "2a", 0.4676, 0, 0.1274], ["S", "2a", 0.5981, 0, 0.6263], ["S", "2a", 0.6639, 0, 0.1264], ["S", "2a", 0.798, 0, 0.615], ["S", "2a", 0.8646, 0, 0.1271], ["S", "2a", 0.9988, 0, 0.6271]], "relaxed_in": "r²SCAN", "starting_structure": "a calculated one from the Materials Project"}, "ground_state": {"method": "r²SCAN", "program": "our DFT code", "energy_above_hull_meV_per_atom": 10, "magnetic_order": "antiferromagnetic"}, "notes_on_the_results": {"notes": ["The remaining notes are on the crystal's structure and ground state.", "In its magnetic order, a distortion shifts atoms by up to 0.02 Å, which is averaged out in the structure that is given.", "Without a U, the gap in r²SCAN of a compound with moments on an open d shell can be several times too narrow."]}, "run_times": {"this_property": ["Our DFT code, r²SCAN single point with Bader charges (40 atoms, 50 k-points, spin-polarised): 3.3 min on 16 vCPUs (Intel Xeon)."]}}